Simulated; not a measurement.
{"formula": "HfV2O6", "space_group": "Cm", "property": "spontaneous polarisation and its reversal", "method": {"name": "r²SCAN+U (U = 1 eV on V), by the Berry phase along a path from a relaxed non-polar structure, at 0 K", "program": "The DFT code, with our own scripts for that structure, the path, the branch and the barrier", "known_error": "In our tests on 22 ferroelectric phases, the polarisation at 0 K was typically 28% from the one measured at finite temperature and usually too high, by half or more in all five with barriers under 5 meV per atom. At worst it was 6.6 times the measured one in SrBi₂Ta₂O₉ and 3.5 times in Sn₂P₂S₆, or 1.9 and 2.3 times other published values, which we took up only after seeing those misses. No measurement tests the barrier or the field."}, "notes": ["The polarisation is the change from the reference, a non-polar structure halfway to the reversed crystal, on the one branch that the Berry phase follows over 6 points of a path from there to the crystal, which are interpolated and not relaxed. It is the charge that this route carries, and one that moves other atoms, or turns whole molecules, can give another size or the opposite sign.", "The components add as vectors along the cell's oblique axes, and so aren't projections.", "The shifts of the crystal's sites run from the reference to the crystal, and are measured from the mean of the O atoms.", "The reference is the top of the path. Another route could be easier.", "References were sought only in the cell of the crystal's magnetic order. An antipolar order that needs a larger cell wasn't tried, and could lie far lower, even below the crystal.", "The values leave out spin–orbit coupling.", "The remaining notes are on the crystal's structure and ground state.", "r²SCAN+U can choose the wrong magnetic order, or give one to a crystal that really has none.", "A U can give moments to a compound with one d electron that really has none, as it does the metal SrVO₃, and VO₂, whose ions really pair."], "caution": "Some of these results are doubtful; see the notes after them.", "structure": {"cell": {"a": 9.669, "b": 3.629, "c": 6.523, "beta": 118.2}, "sites": [["Hf", "2a", 0, 0, 0], ["V", "2a", 0.163, 0, 0.608], ["V", "2a", 0.7994, 0, 0.3558], ["O", "2a", 0.0107, 0, 0.6846], ["O", "2a", 0.2335, 0, 0.3482], ["O", "2a", 0.3464, 0, 0.8814], ["O", "2a", 0.6282, 0, 0.0634], ["O", "2a", 0.7077, 0, 0.5732], ["O", "2a", 0.9496, 0, 0.2752]], "relaxed_in": "r²SCAN+U (U = 1 eV on V)", "starting_structure": "a calculated one from the Alexandria database"}, "values": {"spontaneous_polarisation_μC_per_cm2": 20.3, "switching_barrier_upper_bound_meV_per_atom": 1.7, "polar_well_depth_upper_bound_meV_per_atom": null, "ideal_switching_field_upper_bound_MV_per_cm": null, "its_components_along_the_axes_μC_per_cm2": {"a": 16.4, "c": 22.0}, "quanta_between_branches_μC_per_cm2": {"a": 154, "c": 104}, "shifts_along_the_polarisation_Å": {"Hf": 0.19, "V1": 0.05, "V2": 0.06, "O1": 0.04, "O2": -0.02, "O3": 0.01, "O4": 0.05, "O5": -0.13, "O6": 0.05}, "reference_band_gap_eV": 1.34, "reference_energy_above_the_crystal_meV_per_atom": null, "reference_structure": {"space_group": "C2/m", "cell": {"a": 9.697, "b": 3.631, "c": 6.517, "beta": 118.84}, "sites": [["Hf", "2a", 0, 0, 0], ["V", "4i", 0.1829, 0, 0.6275], ["O", "4i", 0.0321, 0, 0.7046], ["O", "4i", 0.2561, 0, 0.38], ["O", "4i", 0.3602, 0, 0.9134]]}}, "ground_state": {"method": "r²SCAN+U", "program": "dft", "energy_above_hull_meV_per_atom": 70, "magnetic_order": "antiferromagnetic"}, "notes_on_the_results": {"notes": ["Relaxed with its symmetry held, the reference came out 1.7 meV per atom above the crystal. It is given with its own axes, origin and order of sites.", "The ideal field, which is too unsure to be given as a value, came out as 1.9 MV/cm, from the path's steepest slope of the energy against the polarisation, with the whole crystal turning over at once. Real crystals switch at far lower fields, by moving the walls between domains, if they don't break down first.", "The path has a gap at every point that was calculated.", "With a U this crystal's electrons have several states, which weren't searched again in the reference. That could therefore lie lower, so its energy, the well's depth and the field aren't given as values. Where a reference slides back into the crystal, it is relaxed again from a symmetric filling of the orbitals, which can leave it tens of meV per atom too high.", "The remaining notes are on the crystal's structure and ground state.", "Another structure of this formula, one from Alexandria in space group C2/m, lies 13 meV per atom below the crystal."]}, "run_times": {"this_property": ["r²SCAN+U relaxation (18 atoms, 48 k-points, spin-polarised, 8 steps): 37 s on 16 vCPUs (AMD EPYC).", "r²SCAN+U single point (18 atoms, 200 k-points, spin-polarised): 46 s on 16 vCPUs (AMD EPYC).", "r²SCAN+U single point with band energies, 3 runs (18 atoms, 200 k-points, spin-polarised): from 72 s (bands at 89 k-points) to 80 s (bands at 191 k-points) on 16 vCPUs (AMD EPYC), summing to 3.8 min.", "r²SCAN+U single point with Berry-phase polarisation, 6 runs (18 atoms, 120 k-points, spin-polarised): 33 to 41 s each on 16 vCPUs (AMD EPYC), summing to 3.8 min.", "Together these used 2.4 vCPU-hours."]}}